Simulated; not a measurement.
{"formula": "Ba2MgGa2As4", "space_group": "C2/m", "property": "spin–orbit splittings at the band edges", "method": {"name": "r²SCAN with spin–orbit coupling", "program": "dft", "known_error": "In our tests on 11 semiconductors with no atom heavier than tellurium, r²SCAN's split-off energies were typically 5% under the measured ones (in Carrier and Wei, arXiv:cond-mat/0403409), while its gaps are usually too narrow, and its spin splittings have had only one test against measurement (Sakano et al., arXiv:1205.3005)."}, "notes": ["The bands, and so the gap, were made self-consistent with spin–orbit coupling, with no atom moved.", "The crystal has an inversion, which with time reversal keeps every level twofold, so no band's spins are split.", "Coordinates of k are in the reciprocal axes of the conventional cell."], "caution": "The crystal's structure or ground state is in some doubt; see the notes after the results.", "values": {"r²SCAN_gap_without_the_coupling_eV": 0.18, "r²SCAN_gap_with_the_coupling_eV": 0.18, "valence_top_at": "near k = (0, 0.33, 0)", "conduction_bottom_at": "near k = (0.79, 0, −0.41)", "valence_spin_splitting_meV": 0, "valence_spin_splitting_coefficient_α_eV_Å": 0, "conduction_spin_splitting_meV": 0, "conduction_spin_splitting_coefficient_α_eV_Å": 0}, "structure": {"cell": {"a": 15.852, "b": 4.05, "c": 7.523, "beta": 108.85}, "sites": [["Ba", "4i", 0.1227, 0, 0.5479], ["Mg", "2a", 0, 0, 0], ["Ga", "4i", 0.334, 0, 0.0171], ["As", "4i", 0.2132, 0, 0.1899], ["As", "4i", 0.4831, 0, 0.2358]], "relaxed_in": "r²SCAN+rVV10", "starting_structure": "a calculated one from the Alexandria database"}, "ground_state": {"method": "r²SCAN+rVV10", "program": "dft", "energy_above_hull_meV_per_atom": 64, "magnetic_order": "none"}, "notes_on_the_results": {"notes": ["Without the coupling, neither edge is a threefold level that lies clear of the other bands, so no split-off energy is given.", "The remaining notes are on the crystal's structure and ground state.", "In r²SCAN+rVV10, a gap as narrow as this crystal's is often half the real one, or less."]}, "run_times": {"this_property": ["r²SCAN single point, 2 runs (9 atoms): 9 s (48 k-points) and 15 s (160 k-points) on 4 vCPUs (AMD EPYC).", "r²SCAN single point with band energies (9 atoms, 96 k-points, bands at 178 k-points): 15 s on 16 vCPUs (AMD EPYC).", "r²SCAN single point with band energies, 2 runs (9 atoms, 96 k-points): 19 s (bands at 30 k-points) and 21 s (bands at 52 k-points) on 4 vCPUs (AMD EPYC).", "r²SCAN+SOC single point with band energies (9 atoms, 80 k-points, with a search for the band edges over many further k-points): 27 s on 16 vCPUs (AMD EPYC).", "Together these used 15 vCPU-minutes."]}}